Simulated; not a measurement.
{"formula": "LaRhIrAs2", "space_group": "P4/nmm", "property": "altermagnetism and spin splitting", "method": {"name": "r²SCAN", "program": "dft", "known_error": "Its classing of a given order agreed with a second analysis for all 137 antiferromagnets in our tests, so it is as sure as the calculated order and structure."}, "notes": ["The values leave out spin–orbit coupling.", "The remaining notes are on the crystal's structure and ground state.", "The magnetic orders were compared without spin–orbit coupling, which is strong on Rh, and can change which is lowest."], "caution": "The crystal's structure or ground state is in some doubt; see the notes after the results.", "values": {"is_altermagnet": false, "largest_spin_moment_within_a_sphere_μB": 0.38}, "structure": {"origin_choice": 2, "cell": {"a": 4.379, "c": 9.793}, "sites": [["La", "2c", 0.25, 0.25, 0.2555], ["Rh", "2a", 0.75, 0.25, 0], ["Ir", "2c", 0.25, 0.25, 0.6141], ["As", "2b", 0.75, 0.25, 0.5], ["As", "2c", 0.25, 0.25, 0.8673]], "relaxed_in": "r²SCAN", "starting_structure": "a calculated one from the Open Quantum Materials Database"}, "ground_state": {"method": "r²SCAN", "program": "dft", "energy_above_hull_meV_per_atom": 0, "magnetic_order": "antiferromagnetic", "kind_of_order_is_decided_in_this_method": false}, "notes_on_the_results": {"notes": ["In the calculated order, spins are parallel out to 9.29 Å, and opposed in 1/5 of the Rh–Rh pairs at 9.79 Å and in all at 10.27 Å. The real crystal's pattern can be another.", "It isn't an altermagnet, since a translation takes one spin's atoms to the other's, which makes the two spins' bands the same at every k-point. None of the orders that were searched is one.", "The remaining notes are on the crystal's structure and ground state.", "The magnetic order is undecided, since the lowest states are too close to rank with confidence. DFT often gives a metal weak moments that the real one lacks, so this one's may not be real."]}}